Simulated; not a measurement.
{"formula": "MgAgZn", "space_group": "Imma", "property": "electric field gradients and quadrupole couplings", "method": {"name": "r²SCAN", "program": "dft", "known_error": "In our tests on 74 crystals, 83 quadrupole couplings of various elements lay typically 10% from the measured ones, and within 25% four times in five, though small ones can be far off."}, "notes": ["The gradients are for atoms at rest. Vzz is the tensor's principal value of largest size. A coupling is the size of eQVzz/h, for the isotope's tabulated quadrupole moment Q (Stone, IAEA, INDC(NDS)-0833, 2021)."], "caution": "Some of these results are doubtful; see the notes after them.", "structure": {"cell": {"a": 5.142, "b": 5.462, "c": 7.43}, "sites": [["Mg", "4e", 0, 0.25, 0.6227], ["Ag", "4a", 0, 0, 0], ["Zn", "4c", 0.25, 0.25, 0.25]], "relaxed_in": "r²SCAN", "starting_structure": "a calculated one from the Alexandria database"}, "values": {"sites": {"Mg": {"Vzz_1e21_V_per_m2": 0.28, "asymmetry": 0.52, "isotope": "25Mg", "quadrupole_coupling_size_MHz": 1.36, "highest_NQR_line_MHz": 0.389}, "Ag": {"Vzz_1e21_V_per_m2": -6.86, "asymmetry": 0.13}, "Zn": {"Vzz_1e21_V_per_m2": -4.43, "asymmetry": 0.02, "Vzz_axis": "at 42° to its shortest bond (to Zn)", "isotope": "67Zn", "quadrupole_coupling_size_MHz": 13.1, "highest_NQR_line_MHz": 3.92}}}, "ground_state": {"method": "r²SCAN", "program": "dft", "energy_above_hull_meV_per_atom": 0, "magnetic_order": "none"}, "notes_on_the_results": {"notes": ["Among the atoms of Zn, Vzz lies along 2 different directions.", "At Mg and Ag, a coarser mesh of k-points may change the gradient by up to a quarter, or by 0.04 × 10²¹ V/m² where it is small.", "The remaining notes are on the crystal's structure and ground state.", "Learned potentials relaxed some other structures of this formula and put them higher, and DFT didn't calculate them, so one may still be lower."]}, "run_times": {"this_property": ["r²SCAN single point with electric field gradients (6 atoms, 3,888 k-points): 16 s on 16 vCPUs (AMD EPYC).", "r²SCAN single point with electric field gradients (6 atoms, 1,728 k-points): 24 s on 4 vCPUs (AMD EPYC).", "Together these used 5.9 vCPU-minutes."]}}